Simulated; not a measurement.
{"formula": "KCeB12", "space_group": "Fm-3m", "property": "band gap", "method": {"name": "HSE06, without phonons or spin–orbit coupling", "program": "dft", "known_error": "In our tests HSE06 closed several narrow gaps, of up to 0.3 eV, and an optical one of 0.75 eV. A zero can also be false where the real crystal has a lower symmetry."}, "notes": ["The remaining notes are on the crystal's structure and ground state.", "r²SCAN leaves the 4f electron of trivalent Ce at the Fermi level, which can make an insulator a metal. A partly filled 4f shell has several states in r²SCAN, and a calculation can end in one that is up to 0.1 eV per atom above the lowest.", "r²SCAN can give a metal moments that are too large, or that the real one lacks, and can choose the wrong order."], "caution": "Some of these results are doubtful; see the notes after them.", "structure": {"cell": {"a": 8.327}, "sites": [["K", "4a", 0, 0, 0], ["Ce", "4b", 0.5, 0.5, 0.5], ["B", "48g", 0.1011, 0.25, 0.25]], "relaxed_in": "r²SCAN", "starting_structure": "a calculated one, made by putting other elements into a structure from the Materials Project or the Crystallography Open Database and relaxing it with the learned potential PET-OMat"}, "values": {"band_gap_eV": 0.0}, "ground_state": {"method": "r²SCAN", "program": "dft", "energy_above_hull_meV_per_atom": 0, "band_gap_eV": 0.0, "magnetic_order": "ferromagnetic", "kind_of_order_is_decided_in_this_method": false}, "notes_on_the_results": {"notes": ["The bands touch, cross or nearly do, so any gap is under 0.05 eV.", "The band edges aren't followed once the gap has closed, so how far the bands overlap or have crossed is unknown.", "It isn't counted as a half-metal in HSE06: the minority spin has a gap of 0.10 eV, but the Fermi level lies at or beyond its upper edge.", "HSE06's state is the lower of two that were found with the d or f orbitals filled differently, by 87 meV per atom.", "The remaining notes are on the crystal's structure and ground state.", "The magnetic order is undecided, since the states that were compared may fill their orbitals differently."]}, "run_times": {"this_property": ["HSE06 single point with band energies, 2 runs (14 atoms, 5×5×5 k-mesh, bands at 7 k-points, spin-polarised): 3.0 to 4.2 min each on 16 vCPUs (Intel Xeon).", "PBEsol+U single point, 2 runs (14 atoms, 16 k-points, spin-polarised): 2 s each on 4 vCPUs (AMD EPYC).", "PBEsol+U search for the lowest filling of the orbitals (14 atoms, 16 k-points, spin-polarised, light settings): 7 s on 4 vCPUs (AMD EPYC).", "Together these used 1.9 vCPU-hours."]}}